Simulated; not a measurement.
{"formula": "CuAgAu3", "space_group": "C2/m", "property": "plasma frequency and Fermi velocity", "method": {"name": "r²SCAN", "program": "The DFT code and BoltzTraP2 26.3.1", "known_error": "In our tests on 28 metals, its plasma frequencies missed the measured ones by 13% in the median and were mostly too high, most of all in the magnets Fe and FeSn, at 1.7 and 2.6 times the measured."}, "notes": ["BoltzTraP2 interpolated the bands from 2761 irreducible k-points. The sums over the Fermi surface are at 300 K, without spin–orbit coupling. The plasma frequency is Drude's, unscreened. All electrons are taken to have one mean free path λ, which isn't calculated. Correlations that make electrons heavier are left out."], "caution": "The crystal's structure or ground state is in some doubt; see the notes after the results.", "structure": {"cell": {"a": 17.265, "b": 2.821, "c": 7.264, "beta": 110.52}, "sites": [["Cu", "4i", 0.1126, 0, 0.4791], ["Ag", "4i", 0.1748, 0, 0.9032], ["Au", "4i", 0.2481, 0, 0.328], ["Au", "4i", 0.4097, 0, 0.872], ["Au", "4i", 0.4706, 0, 0.3003]], "relaxed_in": "r²SCAN", "starting_structure": "a calculated one from the Alexandria database"}, "values": {"plasma_frequency_eV": 7.55, "rms_fermi_velocity_1e5_m_per_s": 11.5, "resistivity_times_mean_free_path_1e-16_ohm_m2": 10.3, "lowest_plasma_frequency_eV": 7.25, "highest_plasma_frequency_eV": 7.93, "resistivity_times_mean_free_path_along_best_axis_1e-16_ohm_m2": 8.78, "resistivity_times_mean_free_path_along_worst_axis_1e-16_ohm_m2": 11.5}, "ground_state": {"method": "r²SCAN", "program": "dft", "energy_above_hull_meV_per_atom": 55, "magnetic_order": "none"}, "notes_on_the_results": {"notes": ["The plasma frequency is 7.93 eV along b, 7.44 at 13° from a and 7.25 at 13° from the normal to the ab plane, with a root mean square of 7.55. On their own k-mesh, these sums have 0.27 states per eV and atom at the Fermi level.", "The resistivity times λ is 8.78 × 10⁻¹⁶ Ω m² along b, 11.0 at 2° from the normal to the bc plane and 11.5 at 2° from c, with a harmonic mean of 10.3.", "The remaining notes are on the crystal's structure and ground state.", "The crystal's relaxation moved far from the starting structure."]}, "run_times": {"this_property": ["r²SCAN single point with band energies, 11 runs (10 atoms, 320 k-points): from 16 s to 52 s (both of those: bands at 690 k-points) on 16 vCPUs, summing to 5.7 min.", "BoltzTraP2, band interpolation and Boltzmann transport, 4 runs (10 atoms, 10 bands): from 18 s (414 irreducible k-points) to 65 s (2,761 irreducible k-points) on 4 vCPUs (AMD EPYC), summing to 2.2 min.", "Together these used 1.7 vCPU-hours."]}}